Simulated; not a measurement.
{"formula": "Tb4HfAl15", "space_group": "R-3m", "property": "electric field gradients and quadrupole couplings", "method": {"name": "r²SCAN", "program": "our DFT code", "known_error": "In our tests on 74 crystals, 83 quadrupole couplings of various elements lay typically 10% from the measured ones, and within 25% four times in five, though small ones can be far off."}, "notes": ["The gradients are for atoms at rest. Vzz is the tensor's principal value of largest size. A coupling is the size of eQVzz/h, for the isotope's tabulated quadrupole moment Q (Stone, IAEA, INDC(NDS)-0833, 2021). A site's number counts its element's sites in the structure's order.", "Spin–orbit coupling is left out, which can move the gradients at and beside Hf. In our tests it moved some heavy elements' by next to nothing, and Bi's in Bi₂Se₃ by over half.", "In our tests on five metals of lanthanides with 4f in the core, each relaxed in both codes, our DFT code's and VASP's gradients at atoms other than the lanthanide and Pt differed by up to a quarter, and small ones and their asymmetries by more.", "Any hyperfine field from the 4f moments of Tb is left out.", "The remaining notes are on the crystal's structure and ground state.", "Tb is calculated as trivalent, with its 4f electrons held in the core, so their moment and levels are left out. Its PAW file is pslibrary's, regenerated with an added f projector that was set by agreement with VASP.", "The ground state's values with spin–orbit coupling are our DFT code's without it, plus the changes that VASP finds in r²SCAN, since our DFT code can't add it with our PAW files that hold 4f electrons in the core."], "caution": "Some of these results are doubtful; see the notes after them.", "structure": {"cell": {"a": 6.01, "c": 35.789}, "sites": [["Tb", "6c", 0, 0, 0.131], ["Tb", "6c", 0, 0, 0.3997], ["Hf", "3a", 0, 0, 0], ["Al", "9e", 0.5, 0, 0], ["Al", "18h", 0.1523, 0.8477, 0.7309], ["Al", "18h", 0.1648, 0.8352, 0.2]], "relaxed_in": "r²SCAN", "starting_structure": "a calculated one from the Materials Project"}, "values": {"sites": {"Tb1": {"Vzz_1e21_V_per_m2": null}, "Tb2": {"Vzz_1e21_V_per_m2": null}, "Hf": {"Vzz_1e21_V_per_m2": 5.86, "asymmetry": 0.0, "isotope": "177Hf", "quadrupole_coupling_size_MHz": 478, "highest_NQR_line_MHz": 102}, "Al1": {"Vzz_1e21_V_per_m2": 1.83, "asymmetry": 0.27, "Vzz_axis": "at 49° to its shortest bond (to Al)", "isotope": "27Al", "quadrupole_coupling_size_MHz": 6.48, "highest_NQR_line_MHz": 1.92}, "Al2": {"Vzz_1e21_V_per_m2": -0.84, "asymmetry": 0.43, "Vzz_axis": "at right angles to c (towards a neighbouring Tb)", "isotope": "27Al", "quadrupole_coupling_size_MHz": 2.97, "highest_NQR_line_MHz": 0.861}, "Al3": {"Vzz_1e21_V_per_m2": 2.05, "asymmetry": 0.09, "Vzz_axis": "at 45° to its shortest bond (to Al)", "isotope": "27Al", "quadrupole_coupling_size_MHz": 7.27, "highest_NQR_line_MHz": 2.18}}}, "ground_state": {"method": "r²SCAN", "program": "our DFT code", "energy_above_hull_meV_per_atom": 38, "magnetic_order_without_4f_moments": "none"}, "notes_on_the_results": {"notes": ["In 10²¹ V/m², Vzz comes out as +4.32 (asymmetry 0.00) at Tb1 and −1.2 (asymmetry 0.00) at Tb2. That isn't given as a value, since the 4f electrons are frozen as a round shell, which leaves out their own gradient.", "By Löwdin's projections, Al1's p orbital along the axis of Vzz holds 0.62 electrons, and the two across it 0.75 each on average; Al2's p orbital along the axis of Vzz holds 0.73 electrons, and the two across it 0.70 each on average; Al3's p orbital along the axis of Vzz holds 0.61 electrons, and the two across it 0.73 each on average. These counts move charge from anions to cations, so they compare only between sites with like neighbours, and to about 0.03 electron. In our tests an imbalance of under 0.2 electron followed the gradient poorly.", "At Hf, a coarser mesh of k-points may change the gradient by up to a quarter, or by 0.04 × 10²¹ V/m² where it is small."]}, "run_times": {"this_property": ["Our DFT code, r²SCAN single point with electric field gradients, 2 runs (20 atoms): 8 s (256 k-points) and 15 s (578 k-points) on 16 vCPUs (AMD EPYC).", "Our DFT code, r²SCAN single point (20 atoms, 256 k-points): 12 s on 16 vCPUs (AMD EPYC).", "Together these used 9.3 vCPU-minutes."]}}